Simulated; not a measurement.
{"guest": "O", "face": "C49-TiSi₂(021)", "about": "O in place of Ti, from the face inwards. That bears on whether it gathers at the face of a growing film of TiSi2, or is buried in it. The face was cut from the crystal with a = 3.54, b = 13.59, c = 3.57 Å, with Si outermost. By rev-vdW-DF2's static energies this ending would take up more Si even at the film's Si-poor limit, so the real face would probably be partly covered.", "method": "Plane-wave PAW DFT in VASP 6.6.1, with its usual datasets at 450 eV. rev-vdW-DF2 made the structures, from the proposals of the learned potential PET-MAD. RPBE, BEEF-vdW and r²SCAN+rVV10 are single points on those, with all lengths scaled to each one's own lattice. The face is an ideal one, in a small cell with no other defect, and energies are electronic unless they say otherwise. The slab is Ti24Si48, 11.8 Å thick with its lowest 24 atoms held, in a cell of 0.81 nm² by 25.3 Å. Its k-mesh is 2×2 shifted for structures and 4×4 shifted for energies, which are extrapolated from a Gaussian smearing of 0.2 eV, and have a dipole correction. The slab's runs have no spin, and each state was tested for a magnet from one start in rev-vdW-DF2. Against rev-vdW-DF2's, lengths are +0.8% in RPBE, -0.1% in BEEF-vdW, -0.4% in r²SCAN+rVV10. The guest is counted from H2O less H2, in the gas, and the atom that it replaces from solid Ti, which needn't be in equilibrium with this compound.", "search": "One Ti atom was replaced in each of 4 of its planes. At each site, PET-MAD relaxed 32 starts up to 1.5 Å off the site, and DFT the lowest one or two that stayed within 2.4 Å of it and left the other atoms on theirs. Any structure in which whole planes of the film had slid was set aside, even if lower, since these values are for the unfaulted film. The guest may be lower between the atoms, on top of the face, or where a neighbour has filled the site, none of which is sought here, and nor is any barrier.", "known_errors": ["Our check against measurements, mostly quoted ones, had only lone atoms in pure metals, with no halogen and only two on a lattice site. It added the interstitials' zero-point energies. For the deepest H's energy against the enthalpy of solution in the bulk, in 14 cases (H), rev-vdW-DF2 was off by a mean 0.11 eV (24% of their mean size), and by 21% in the changes between them, which met our mark. The first figure is 42% in RPBE, 52% in BEEF-vdW and 23% in r²SCAN+rVV10. For the face's state against the deepest, beside the enthalpy of segregation, in 15 cases (C, S, Si and H), rev-vdW-DF2 was off by a mean 0.29 eV (23% of their mean size), and by 56% in the changes between them, which missed our mark. The first figure is 25% in RPBE, 25% in BEEF-vdW and 30% in r²SCAN+rVV10. Those on a lattice site were off by 0.70 eV (50%) and 0.75 eV (79%), against measurements that we had marked beforehand as weak.", "In random samples, the differences between a case's states and tops moved by a mean 0.01 eV (1% of their mean size) and at most 0.10 eV, in 174 cases, with two more k-points each way in rev-vdW-DF2. Lone atoms' formation energies then moved by a mean 0.01 eV (1% of their mean size) and at most 0.14 eV, in 171 cases. The Bader charges' grid wasn't tested.", "Our DFT code, a second code with its own datasets, differed on the energies between states and tops by a mean 0.02 eV (1% of their mean size) and at most 0.14 eV, in 122 cases, and in r²SCAN+rVV10 by a mean 0.02 eV (1% of their mean size) and at most 0.15 eV, in 122 cases. It didn't repeat the formation energies.", "On lattice sites, a larger slab moved those differences in rev-vdW-DF2 by a mean 0.11 eV (13% of their mean size) and at most 0.53 eV, in 18 cases, and the formation energies by a mean 0.09 eV (5% of their mean size) and at most 0.59 eV, in 20 cases.", "Between the atoms, a larger slab moved those differences in rev-vdW-DF2 by a mean 0.08 eV (4% of their mean size) and at most 0.37 eV, in 9 cases, and the formation energies by a mean 0.05 eV (4% of their mean size) and at most 0.20 eV, in 9 cases.", "With three times the starts, on the same potential, 1 of 119 states and 1 of 15 tops were new or over 0.05 eV lower."], "sites": [{"site_under_the_outermost_atoms_Å": 1.0, "the_guest_lies": "beside or over the vacancy, rather than in it", "formation_energy_eV": {"rev-vdW-DF2": 1.74, "RPBE": 2.14, "BEEF-vdW": 1.9, "r²SCAN+rVV10": 2.05, "range": "0.40 eV, 20% of their mean size", "signs": "agree"}, "energy_over_that_at_4.5_Å_eV": {"rev-vdW-DF2": -1.56, "RPBE": -1.57, "BEEF-vdW": -1.73, "r²SCAN+rVV10": -1.55, "range": "0.18 eV, 11% of their mean size", "signs": "agree"}, "in_rev-vdW-DF2": {"move_off_the_site_Å": 2.37, "height_over_the_clean_face's_outermost_atoms_Å": 0.32, "nearest_neighbours_Å": {"Si": [1.77, 1.77], "Ti": [2.12]}, "bader_charge_e": -1.56, "largest_move_of_a_film_atom_Å": 0.16, "it_and_its_neighbours_Å": "O 0.00 0.00 0.32; Si -1.30 -1.16 0.03; Si 0.64 1.62 0.03; Ti 1.09 -0.75 -1.33"}}, {"site_under_the_outermost_atoms_Å": 1.3, "the_guest_lies": "beside or over the vacancy, rather than in it", "formation_energy_eV": {"rev-vdW-DF2": 1.73, "RPBE": 2.07, "BEEF-vdW": 1.87, "r²SCAN+rVV10": 1.97, "range": "0.34 eV, 18% of their mean size", "signs": "agree"}, "energy_over_that_at_4.5_Å_eV": {"rev-vdW-DF2": -1.57, "RPBE": -1.64, "BEEF-vdW": -1.75, "r²SCAN+rVV10": -1.64, "range": "0.18 eV, 11% of their mean size", "signs": "agree"}, "in_rev-vdW-DF2": {"move_off_the_site_Å": 2.28, "height_over_the_clean_face's_outermost_atoms_Å": 0.32, "nearest_neighbours_Å": {"Si": [1.76, 1.76], "Ti": [2.17]}, "bader_charge_e": -1.56, "largest_move_of_a_film_atom_Å": 0.2, "it_and_its_neighbours_Å": "O 0.00 0.00 0.32; Si 1.03 1.40 0.06; Si -0.94 -1.46 0.05; Ti -1.35 0.94 -1.08"}}, {"site_under_the_outermost_atoms_Å": 4.2, "the_guest_lies": "beside or over the vacancy, rather than in it", "formation_energy_eV": {"rev-vdW-DF2": 3.4, "RPBE": 3.82, "BEEF-vdW": 3.71, "r²SCAN+rVV10": 3.65, "range": "0.42 eV, 12% of their mean size", "signs": "agree"}, "energy_over_that_at_4.5_Å_eV": {"rev-vdW-DF2": 0.1, "RPBE": 0.11, "BEEF-vdW": 0.09, "r²SCAN+rVV10": 0.05, "range": "0.06 eV, of values near zero", "signs": "agree"}, "in_rev-vdW-DF2": {"move_off_the_site_Å": 1.72, "height_over_the_clean_face's_outermost_atoms_Å": -2.83, "nearest_neighbours_Å": {"Si": [1.8, 1.91, 1.91], "Ti": [2.13]}, "bader_charge_e": -1.65, "largest_move_of_a_film_atom_Å": 0.26, "it_and_its_neighbours_Å": "O 0.00 0.00 -2.83; Si -1.32 0.91 -3.64; Si 1.67 0.83 -2.40; Si -0.18 -1.85 -2.40; Ti -0.49 0.34 -0.79"}}, {"site_under_the_outermost_atoms_Å": 4.5, "the_guest_lies": "beside or over the vacancy, rather than in it", "formation_energy_eV": {"rev-vdW-DF2": 3.3, "RPBE": 3.71, "BEEF-vdW": 3.62, "r²SCAN+rVV10": 3.6, "range": "0.41 eV, 12% of their mean size", "signs": "agree"}, "in_rev-vdW-DF2": {"move_off_the_site_Å": 1.3, "height_over_the_clean_face's_outermost_atoms_Å": -4.09, "nearest_neighbours_Å": {"Si": [1.79, 1.86, 1.86]}, "bader_charge_e": -1.71, "largest_move_of_a_film_atom_Å": 0.62, "it_and_its_neighbours_Å": "O 0.00 0.00 -4.09; Si 1.14 -0.79 -5.24; Si 1.26 1.17 -3.40; Si -0.65 -1.60 -3.40"}}], "run_times": ["rev-vdW-DF2 single points on a crystal at several volumes in VASP, 2 runs (2 to 6 atoms): 539 to 1,139 s each on 16 vCPUs (AMD EPYC).", "RPBE single points on a crystal at several volumes in VASP, 2 runs (2 to 6 atoms): 63 to 303 s each on 16 vCPUs (AMD EPYC, Intel Xeon).", "BEEF-vdW single points on a crystal at several volumes in VASP, 2 runs (2 to 6 atoms): 542 to 1,017 s each on 16 vCPUs (AMD EPYC).", "r²SCAN+rVV10 single points on a crystal at several volumes in VASP, 2 runs (2 to 6 atoms): 160 to 1,072 s each on 16 vCPUs (AMD EPYC).", "a search with the learned potential PET-MAD, 5 runs (72 atoms): 45 to 76 s each on 16 vCPUs (AMD EPYC, Intel Xeon).", "rev-vdW-DF2 relaxation of a slab in VASP, with the learned potential PET-MAD choosing the steps, 12 runs (72 atoms): 470 to 910 s each on 16 vCPUs (AMD EPYC, Intel Xeon).", "rev-vdW-DF2 single point on a slab in VASP, with Bader's charges by critic2, 5 runs (72 atoms): 879 to 1,689 s each on 16 vCPUs (AMD EPYC, Intel Xeon).", "RPBE, BEEF-vdW and r²SCAN+rVV10 single points on a slab in VASP, 5 runs (72 atoms): 3,869 to 6,331 s each on 16 vCPUs (AMD EPYC, Intel Xeon).", "rev-vdW-DF2 test for spin in VASP, 5 runs (72 atoms): 801 to 1,293 s each on 16 vCPUs (AMD EPYC, Intel Xeon).", "rev-vdW-DF2 relaxation of a molecule, and its single points in four functionals, in VASP, 2 runs (2 to 3 atoms): 132 to 209 s each on 16 vCPUs (AMD EPYC)."]}